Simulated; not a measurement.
{"film": "amorphous InGaZnO₄ (cooled at 3 K/ps)", "defect": "an added water molecule", "series": "Water molecules in amorphous InGaZnO₄ (cooled at 3 K/ps), from site to site", "method": "Plane-wave PAW DFT in our DFT code, at the one k-point (¼, ¼, ¼) and at the film's own fixed lattice. r²SCAN found the structures, with the middle of a smooth cutoff at 330 eV in the searches and then at 540 eV. HSE06, DD-PBE0 and HISS are single points at those structures, at 510 eV. DD-PBE0 has 1/ε∞ = 0.275 of exact exchange, by the film's calculated ε∞, and HISS is a double range-separated hybrid. An even number of electrons was relaxed without spin, and then tested for a lower magnetic state in r²SCAN, but not in the hybrids. \"HSE06, relaxed\" is no single point, but has each structure converged again in HSE06. At each charge DFT relaxed starting structures about the site. Where a first round of those gave a form of the wanted sort, with an even number of electrons, a learned potential proposed more. The lowest form of that sort was taken, which needn't be the lowest in the cell. Where hops were searched, it then settled, step by step, into any lower minimum that it reaches with its charge kept, either over less than 0.2 eV or, if that minimum is no hop away, by a way no higher than its lowest hop. The film wasn't annealed about it. Only the neutral molecule was searched, whole or split into two hydroxyls. For those, each H in turn was also tried on every O within 6 Å of the chosen one, so they needn't be neighbours. The first starts lay within about 3.5 Å of the chosen O, and were followed wherever they relaxed to. No dispersion correction was added, which would lower a molecule's energy in the film. Its turning and rattling are treated as harmonic vibrations, which is crude in a wide void. A formation energy counts from the free molecule at rest. The edges are from a 2×2×2 mesh through Γ. Electrons that spread over more than a quarter of the atoms are the band's, and give no value. Atoms' charges and spins, lengths and harmonic wavenumbers are r²SCAN's, the last with all but the defect's own atoms held. A free energy adds the ideal gases, those atoms' modes and an O₂'s spin states, less the chosen O's three modes for each O of the film that those atoms include or replace, and no other change in the film's vibrations or edges. To see whether the glass itself had relaxed, each of r²SCAN's forms was undone and relaxed, which can miss a gain. A form one hop away wasn't, and may include one. It's the end of a hop that was recorded, and others may end lower. In, Ga and Zn count as bonded to O, F or N within 2.65, 2.35 and 2.5 Å, and to Cl within 0.35 more. Two anions are bonded within 2.1 Å, or 2.3 with Cl. A metal's count of O leaves out an added O₂. Its bond to O is broken or made if it passes that length by 0.15 Å on both sides. Coordinates are in Å from the middle of the defect's anions, or from the O that has most of a lone hole, as are a form's distances to the chosen site and to other forms. The film's change leaves out any atom that is added or taken out, with its bonds.", "film's_making": "The film is modelled by 8 cubic, periodic and stoichiometric cells of 168 atoms, with no surface and no hydrogen of their own. A learned potential cooled each from a melt, at 3 K/ps from 1,900 to 700 K, at no pressure. r²SCAN relaxed the cells to zero pressure, though a cube keeps a shear stress of about 1 GPa, and aged them: it put a vacancy (neutral, and +2) or a proton at each O, or a hydride beside each metal atom, relaxed, undid that and relaxed again, and kept any form that was over 0.04 eV lower with no O–O or metal–metal bond. A wider search can still find lower ones. A sputtered or ALD film isn't made so, and its structure may differ.", "known_errors": "At 30 sites of ten such defects in three compositions, r²SCAN's search was repeated with up to twice the starts and other random shakes. Of their 55 forms, 51 kept their energy within 0.05 eV. The other four differed by 0.3 to 0.5 eV (20 to 35% of r²SCAN's mean gap), two each way, so a search can miss a lower form. In cells four times as large, relaxed again in r²SCAN at the lower cutoff and with no new search, 55 formation energies moved by 0.13 eV, and 39 levels by 0.12 (root mean squares; both about 9% of that gap). Those of charged added O, of two holes and of two trapped electrons moved by up to 0.5. At the same structures, 16 r²SCAN levels differed in VASP by 0.04 eV, and 47 formation energies by 0.08 (root mean squares; 3 and 6% of that gap).", "lab_check": "No energy or level of this defect in an amorphous film was compared with a measurement, so those and their trends with composition are unchecked. In crystals, the enthalpies of making Zn(OH)₂, GaOOH and In(OH)₃ from their metals' oxides and water vapour were compared with measured ones, at 298 K and with r²SCAN's harmonic modes. HSE06's were 20% off (0.14 eV for each H₂O; a root mean square), within our bar of 0.2 eV, DD-PBE0's 19%, HISS's 18% and r²SCAN's 6%. HSE06's changes between metals were off by 97% of the measured changes (0.2 eV), which misses our bar of 50%, mostly as it binds GaOOH's water too weakly. The other hybrids' were about as far off, and r²SCAN's by 25%.", "cell": {"atoms": "In24 Ga24 Zn24 O96", "side_Å": 12.86, "film's_density_g/cm³": 5.88}, "site": "cell 1, site 96, an O that was chosen beside its cell's widest void", "cell's_gap_eV": {"r²SCAN": 1.43, "HSE06": 2.54, "DD-PBE0": 3.48, "HISS": 3.46, "HSE06, relaxed": 2.58}, "charges": [{"charge": "0", "starting_structures": "169", "it_is": "two hydroxyls", "its_anions": [{"atom": "O", "its_metals_(and_how_many_O_each_has)": "In at 2.20 Å (7 O), In at 2.29 Å (6 O), In at 2.44 Å (5 O)", "Bader_charge_e": -1.3}, {"atom": "O", "its_metals_(and_how_many_O_each_has)": "Ga at 1.91 Å (5 O), Zn at 1.98 Å (4 O)", "Bader_charge_e": -1.26}], "hydrogen": [{"nearest_O_Å": 0.972, "next_O_Å": 2.01, "between_those_O_Å": 2.81, "nearest_O's_metals": "Ga at 1.91 Å (5 O), Zn at 1.98 Å (4 O)", "other_H_Å": 6.931, "Bader_charge_e": 0.6}, {"nearest_O_Å": 0.984, "next_O_Å": 1.81, "between_those_O_Å": 2.77, "nearest_O's_metals": "In at 2.20 Å (7 O), In at 2.29 Å (6 O), In at 2.44 Å (5 O)", "other_H_Å": 6.931, "Bader_charge_e": 0.61}], "from_the_chosen_site_Å": 3.47, "film's_change": {"furthest_move": "O by 0.96 Å", "move_over_0.5_Å": "4 O, 1 In and 1 Ga", "bonds_broken": "2 In–O, 2 Ga–O and 1 Zn–O", "bonds_made": "5 In–O and 1 Ga–O"}, "atoms_within_3.5_Å_xyz": "O -0.55 -0.25 0.03; In 1.00 1.49 -0.10; Ga -0.74 -0.70 -1.74; Ga 0.29 -1.03 1.85; O 0.60 0.77 1.95; O 0.80 0.15 -2.32; In -2.29 0.73 0.55; O -0.94 2.37 -0.66; O 0.94 -2.37 0.66; O 2.65 0.23 -0.22; Zn 2.42 -0.77 -1.83; O -3.07 -1.21 0.05; O -2.05 0.36 -2.58; O -1.38 -1.38 2.71; O -0.81 -2.47 -2.10; H -0.70 3.33 -0.63", "its_own_atoms'_wavenumbers_cm⁻¹": [3619, 3363, 1101, 1049, 770, 696, 531, 403, 362, 322, 234, 217], "formation_energy_eV": {"r²SCAN": -1.25, "HSE06": -0.94, "DD-PBE0": -1.0, "HISS": -1.21, "HSE06, relaxed": -0.95}, "to_add_for_a_free_energy_eV": {"against": "0.01 bar of H₂O"}, "lowest_form_of_the_other_sort": {"it_is": "a whole molecule", "its_anions": [{"atom": "O", "its_metals_(and_how_many_O_each_has)": "In at 2.33 Å (6 O), In at 2.35 Å (6 O)", "Bader_charge_e": -1.3}], "hydrogen": [{"nearest_O_Å": 1.012, "next_O_Å": 1.64, "between_those_O_Å": 2.6, "nearest_O's_metals": "In at 2.33 Å (6 O), In at 2.35 Å (6 O)", "other_H_Å": 1.688, "Bader_charge_e": 0.64}, {"nearest_O_Å": 1.017, "next_O_Å": 1.56, "between_those_O_Å": 2.56, "nearest_O's_metals": "In at 2.33 Å (6 O), In at 2.35 Å (6 O)", "other_H_Å": 1.688, "Bader_charge_e": 0.63}], "from_the_chosen_site_Å": 2.48, "film's_change": {"furthest_move": "O by 0.47 Å"}, "atoms_within_3.5_Å_xyz": "O 0.00 0.00 0.00; H -0.77 0.12 -0.64; H -0.17 0.43 0.91; In -0.16 -2.33 0.02; In 2.31 0.38 0.08; O -0.08 1.09 2.32; O -2.04 -0.30 -1.58; O -0.97 -1.65 1.87; O 1.73 0.73 -1.95; O 1.86 -1.97 0.61; O 0.25 -2.09 -2.16; Zn -1.81 0.10 2.41; O 1.85 2.41 0.70; O -2.85 1.11 1.04; Zn 0.19 2.92 1.59", "its_own_atoms'_wavenumbers_cm⁻¹": [2840, 2721, 1534, 1069, 916, 837, 355, 303, 188], "formation_energy_eV": {"r²SCAN": -0.75, "HSE06": -0.44, "DD-PBE0": -0.47, "HISS": -0.58}, "to_add_for_a_free_energy_eV": {"against": "0.01 bar of H₂O", "100 °C": 0.82}}}], "two_hydroxyls_over_the_whole_molecule_eV": {"r²SCAN": -0.49, "HSE06": -0.5, "DD-PBE0": -0.52, "HISS": -0.63}, "notes": ["In the form of the other sort, relaxing in HSE06 led to another structure, with a move of 0.7 Å, so that has no value."], "note_on_the_runs": "A run of rough relaxations has up to four, with the time of all and the steps of the longest.", "run_times": ["rough r²SCAN relaxations of a search, in our DFT code, 47 runs (168 to 171 atoms): 64 to 2,367 s each on 4 vCPUs (AMD EPYC, Intel Xeon).", "relaxations with a learned potential, and not DFT (171 atoms): 15 s on one shared H100.", "r²SCAN relaxation and single point, in our DFT code, 3 runs (168 to 171 atoms): 160 to 397 s each on 8 vCPUs (AMD EPYC, Intel Xeon).", "single points in HSE06, DD-PBE0, HISS, with the search for lower states, in our DFT code, 2 runs (171 atoms): 44 to 58 s each on one H100.", "HSE06 relaxation and single point, in our DFT code, 2 runs (171 atoms): 26 to 36 s each on one H100.", "r²SCAN force constants by finite differences, in our DFT code, 3 runs (168 to 171 atoms): 168 to 2,530 s each on 8 vCPUs (AMD EPYC, Intel Xeon).", "the molecule H₂O in each method, with its modes, in our DFT code (3 atoms): 227 s on 8 vCPUs (AMD EPYC).", "rough r²SCAN relaxations of a search, in our DFT code (168 atoms): 59 s on 8 vCPUs (AMD EPYC).", "single points in HSE06, DD-PBE0, HISS, with the search for lower states, in our DFT code (168 atoms): 66 s on one H200.", "HSE06 relaxation and single point, in our DFT code (168 atoms): 23 s on one H200.", "single points in r²SCAN, HSE06, DD-PBE0, HISS, with the search for lower states, in our DFT code (168 atoms): 127 s on one H200.", "single points in HSE06, with the search for lower states, in our DFT code (168 atoms): 34 s on one H200."]}